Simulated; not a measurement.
{"formula": "NaLiFe2Si4O12", "space_group": "C2", "property": "altermagnetism and spin splitting", "method": {"name": "r²SCAN+U (U = 2.5 eV on Fe)", "program": "dft", "known_error": "Its classing of a given order agreed with a second analysis for all 137 antiferromagnets in our tests, so it is as sure as the calculated order and structure."}, "notes": ["The remaining notes are on the crystal's structure and ground state.", "In our tests on oxides, the gap in r²SCAN with a U missed measured ones by 0.5 eV on average, and was about as often too wide as too narrow.", "r²SCAN+U can choose the wrong magnetic order, or give one to a crystal that really has none."], "values": {"is_altermagnet": false, "largest_spin_moment_within_a_sphere_μB": 4.01}, "structure": {"cell": {"a": 9.671, "b": 8.758, "c": 5.304, "beta": 108.78}, "sites": [["Na", "2a", 0, -0.0004, 0], ["Li", "2b", 0, 0.4528, 0.5], ["Fe", "2a", 0, 0.6033, 0], ["Fe", "2b", 0, 0.8068, 0.5], ["Si", "4c", 0.2051, 0.2935, 0.9982], ["Si", "4c", 0.2067, 0.1147, 0.5013], ["O", "4c", 0.1147, 0.62, 0.3946], ["O", "4c", 0.1167, 0.7851, 0.8936], ["O", "4c", 0.1335, 0.4595, 0.9232], ["O", "4c", 0.14, 0.9462, 0.4406], ["O", "4c", 0.1461, 0.195, 0.722], ["O", "4c", 0.1462, 0.2101, 0.2208]], "relaxed_in": "r²SCAN+U (U = 2.5 eV on Fe)", "starting_structure": "a calculated one from the Materials Project"}, "ground_state": {"method": "r²SCAN+U", "program": "dft", "energy_above_hull_meV_per_atom": 4, "magnetic_order": "antiferromagnetic"}, "notes_on_the_results": {"notes": ["In the calculated order, spins are parallel out to 5.30 Å, and opposed in all of the Fe1–Fe2 pairs at 5.38 Å and in all of the Fe1–Fe1 pairs at 6.52 Å. An element's sites are numbered as they come in the structure. The real crystal's pattern can be another.", "It isn't an altermagnet, since a translation takes one spin's atoms to the other's, which makes the two spins' bands the same at every k-point. None of the orders that were searched is one."]}}